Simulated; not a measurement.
{"material": "amorphous SiO₂/largely crystalline HfO₂ with an oxide layer of 75% Sc and 25% Nb", "family": "dipole layers between amorphous silica and largely crystalline hafnia", "design": {"dopant": "Sc", "codopant": "Nb", "share": 25}, "added_cations_1e14_per_cm2": {"Nb": 1.81, "Sc": 5.44}, "method": "Learned potentials made this structure. NEP89 quenched the two films, and PET-MAD relaxed them, and then, with every mass set to 25 u, melted the middle of the stack at 5000 K, held it at 3200 K for 4.5 ps, cooled it to 1400 K in 9 ps and then to 100 K, and relaxed it. r²SCAN at 500 eV (PAW, Γ point, dipole correction) then relaxed it for up to 12 steps, towards 0.12 eV/Å. Atoms tagged 0 stayed where the potentials put them, and those tagged 2 moved as one body. The undoped stacks' and crystalline oxides' values were calculated beforehand in the DFT code, with the same PAW files. A threshold shift is the vacuum step of a blank, which is the same stack with a layer of HfO₂, less this stack's.", "check_against_measurements": "This method missed its check: for six elements, differences between mean shifts were 0.32 V off, where 0.25 was allowed and predicting no change gives 0.44. That supports a large change's direction, and not its size. The other quantities are unchecked. No measured shift was compared for Nb. Measured with Sc alone, in other stacks: −0.05 V for a whole film of its oxide, with fixed charge taken out (Adachi et al., ECS Transactions 11(4), 157, 2007).", "limits": "There is no silicon channel, gate metal or fixed charge, and the layer was put at the interface by hand. The potentials have no explicit long-range electrostatics. PET-MAD's energies favour large dipoles more than r²SCAN's do, so it probably exaggerates differences between layers. The slab's free faces can set its gap. The melt's height is fixed by an assumed volume for each oxide, which the added thickness mostly repeats.", "note": "This is one small glass. Its step scatters from glass to glass by 0.6 to 1.2 V, depending on the layer, so only the mean of many is a prediction. A state's shares are as the DFT code divides it among the atoms, and another division would give other shares.", "zero_of_the_shifts": "The blank only adds HfO₂ to HfO₂, which should shift nothing, yet its vacuum step lies 0.26 ± 0.05 V from that of the stack with no layer, for an unknown cause. So the zero of these shifts is unsure by about that much, and those from the blank were mostly more negative than the measured ones. This layer's mean shift is negative from the blank and positive from the stack with no layer, so the calculation doesn't show which way it moves a threshold.", "threshold_shift_of_all_cells_V": {"mean": -0.209, "standard_error": 0.058, "cells": 128, "mean_from_the_stack_with_no_layer": 0.055}, "r2SCAN": {"vacuum_step_hafnia_less_silica_eV": -0.746, "slab_gap_eV": 2.812, "highest_filled_state_shares": {"O": 0.94, "Si": 0.0, "Hf": 0.03, "Sc": 0.02, "Nb": 0.0}, "lowest_empty_state_shares": {"O": 0.31, "Si": 0.02, "Hf": 0.01, "Sc": 0.02, "Nb": 0.65}, "threshold_shift_V": -0.281, "largest_force_left_eV_per_angstrom": 0.088, "dopants": {"Nb": {"effective_coordination_number": 4.56, "oxygen_bond_angstrom": 1.911, "share_of_its_oxygens_on_Si": 0.44, "share_of_its_oxygens_on_Hf": 0.33}, "Sc": {"effective_coordination_number": 4.37, "oxygen_bond_angstrom": 2.055, "share_of_its_oxygens_on_Si": 0.38, "share_of_its_oxygens_on_Hf": 0.65}}, "Si_O_Si_bridges": 41, "oxygens_on_one_Si": 14, "O_O_bonds": 0}, "structure_from_the_learned_potentials": {"cell_angstrom": [10.5, 10.5, 29.0], "elements": "O Si O Si O O O O O O Si O Si O O O O Si O Si O O O Si O O Si O O O O Si Si Si O O Si O Si O O O O O O O Si Si Si O Si O Si Si O Si O O O O Si O Si Si O O O O O O Si O O Hf O O O O O O O Hf O O Hf O O Hf Hf Hf Hf O O O O O Hf O O O O O Hf O Hf Hf Hf O Hf O Hf Hf O O O Hf O Hf Hf O O O O Hf O O O O O O Hf O O Hf O O Hf O O Hf Hf O O O O O O Sc O Sc Nb Sc O O O O Nb Sc Sc O O O Sc O O O", "tags": "1000110001011011010110111001100111110001110011100010011110000100000001001121121222111222111222112121122121211221121121122122122221122211211222111111111111111111111111", "positions_angstrom": [[3.481, 2.292, 11.531], [8.499, 0.38, 6.448], [6.005, 5.307, 8.04], [9.253, 5.872, 6.983], [9.391, 4.14, 12.127], [7.07, 3.265, 9.698], [2.183, 1.842, 8.229], [8.112, 10.235, 7.891], [0.698, 2.908, 6.309], [6.753, 8.742, 9.014], [9.8, 2.844, 7.156], [6.877, 4.974, 11.813], [1.007, 1.951, 9.307], [5.594, 0.103, 7.422], [3.369, 1.705, 14.086], [8.864, 0.909, 10.724], [1.512, 9.627, 7.898], [6.836, 6.584, 11.924], [10.091, 1.973, 8.492], [8.166, 7.908, 9.321], [4.341, 4.027, 9.753], [7.318, 10.379, 5.436], [6.444, 0.803, 9.891], [3.068, 3.626, 10.691], [7.306, 2.4, 12.076], [7.854, 5.862, 6.151], [1.434, 7.113, 6.134], [0.437, 9.257, 11.58], [2.585, 8.537, 9.949], [1.994, 0.681, 5.868], [9.397, 4.352, 7.522], [10.013, 10.205, 10.568], [10.05, 9.653, 15.473], [2.658, 1.377, 12.621], [2.808, 5.434, 18.023], [7.575, 7.205, 13.205], [5.011, 2.874, 6.233], [5.503, 6.865, 5.933], [4.252, 7.87, 5.941], [5.17, 6.808, 12.063], [2.48, 7.793, 12.541], [0.827, 0.609, 10.147], [9.069, 6.907, 8.247], [4.816, 9.271, 5.225], [9.298, 8.99, 9.777], [7.615, 4.058, 14.1], [7.845, 3.895, 12.503], [2.5, 8.381, 8.289], [2.096, 2.129, 6.624], [8.59, 2.023, 6.426], [2.049, 8.988, 11.471], [5.71, 4.23, 5.652], [5.738, 3.947, 8.917], [8.748, 4.108, 15.258], [7.628, 7.029, 10.57], [7.489, 1.869, 10.56], [3.651, 6.712, 14.685], [1.685, 7.072, 7.753], [0.053, 6.23, 6.015], [9.991, 10.393, 6.142], [1.025, 9.971, 6.368], [1.537, 3.257, 10.141], [6.66, 10.376, 8.604], [6.28, 5.552, 6.439], [3.852, 8.416, 7.408], [5.303, 1.534, 5.351], [3.381, 3.003, 6.199], [5.571, 2.79, 7.778], [1.128, 8.597, 5.539], [1.521, 3.718, 16.451], [5.718, 0.02, 5.799], [2.946, 6.941, 5.448], [1.296, 5.203, 20.145], [2.384, 5.518, 15.938], [6.476, 9.165, 21.955], [0.068, 2.086, 17.775], [0.999, 7.597, 19.256], [6.474, 3.918, 21.956], [10.035, 3.25, 14.704], [8.227, 3.592, 23.767], [8.226, 8.844, 23.768], [4.724, 5.033, 22.25], [1.662, 7.401, 16.372], [5.538, 0.993, 17.705], [9.944, 1.058, 19.502], [9.975, 9.166, 21.952], [1.233, 1.15, 23.715], [8.225, 10.281, 22.242], [1.29, 3.726, 18.514], [2.902, 1.22, 19.67], [8.008, 3.969, 18.508], [9.978, 1.192, 21.761], [4.727, 1.15, 23.714], [2.972, 3.92, 21.957], [9.078, 8.576, 16.283], [10.108, 9.83, 18.299], [4.726, 10.28, 22.243], [6.691, 9.596, 16.502], [1.223, 3.59, 23.775], [8.51, 7.548, 19.103], [6.55, 5.48, 18.047], [6.475, 6.443, 21.765], [2.975, 7.696, 23.347], [6.173, 8.507, 18.758], [2.974, 2.443, 23.342], [6.599, 1.254, 19.532], [9.976, 2.446, 23.343], [6.155, 3.16, 19.042], [1.517, 9.187, 18.018], [1.221, 8.843, 23.769], [1.225, 5.031, 22.249], [9.997, 6.333, 19.673], [6.028, 2.093, 14.927], [2.978, 1.196, 21.755], [9.228, 5.627, 15.465], [2.842, 6.658, 19.619], [4.721, 3.59, 23.771], [6.591, 6.716, 19.587], [4.776, 9.63, 17.53], [9.978, 3.915, 21.956], [8.218, 1.153, 23.712], [9.958, 4.831, 18.349], [1.231, 6.403, 23.719], [1.224, 10.282, 22.242], [8.156, 10.34, 20.145], [2.98, 6.446, 21.762], [2.974, 9.171, 21.96], [9.975, 6.442, 21.765], [8.227, 6.402, 23.72], [8.48, 2.512, 19.789], [8.1, 9.246, 18.032], [6.473, 1.193, 21.756], [4.726, 8.84, 23.768], [6.476, 7.694, 23.347], [4.709, 5.69, 19.959], [1.336, 10.339, 20.042], [9.976, 7.698, 23.344], [8.138, 5.309, 20.164], [2.885, 0.183, 17.951], [6.473, 2.445, 23.34], [8.227, 5.032, 22.247], [4.725, 6.4, 23.724], [8.042, 0.83, 17.993], [4.76, 0.311, 20.105], [3.424, 8.27, 18.634], [3.835, 9.266, 15.842], [1.057, 10.086, 16.033], [0.591, 3.818, 13.012], [2.696, 4.927, 11.584], [2.37, 8.527, 14.878], [4.576, 3.09, 14.642], [4.711, 4.319, 18.244], [1.099, 2.348, 19.963], [4.201, 4.172, 16.144], [9.283, 0.584, 15.388], [2.777, 10.303, 12.191], [3.59, 6.117, 12.894], [0.46, 1.9, 15.907], [7.153, 1.018, 16.229], [3.273, 2.998, 18.801], [4.634, 4.431, 13.379], [1.854, 5.106, 14.006], [8.925, 7.328, 14.601], [8.125, 3.345, 16.561], [1.174, 1.934, 12.867], [10.428, 8.679, 14.225]]}, "structure_after_r2SCAN": {"cell_angstrom": [10.5, 10.5, 29.0], "elements": "O Si O Si O O O O O O Si O Si O O O O Si O Si O O O Si O O Si O O O O Si Si Si O O Si O Si O O O O O O O Si Si Si O Si O Si Si O Si O O O O Si O Si Si O O O O O O Si O O Hf O O O O O O O Hf O O Hf O O Hf Hf Hf Hf O O O O O Hf O O O O O Hf O Hf Hf Hf O Hf O Hf Hf O O O Hf O Hf Hf O O O O Hf O O O O O O Hf O O Hf O O Hf O O Hf Hf O O O O O O Sc O Sc Nb Sc O O O O Nb Sc Sc O O O Sc O O O", "tags": "1000110001011011010110111001100111110001110011100010011110000100000001001121121222111222111222112121122121211221121121122122122221122211211222111111111111111111111111", "positions_angstrom": [[3.496, 2.227, 11.428], [8.499, 0.38, 6.448], [6.005, 5.307, 8.04], [9.253, 5.872, 6.983], [9.486, 4.136, 12.099], [7.078, 3.248, 9.672], [2.183, 1.842, 8.229], [8.112, 10.235, 7.891], [0.698, 2.908, 6.309], [6.768, 8.742, 9.009], [9.8, 2.844, 7.156], [6.982, 4.971, 11.755], [1.005, 1.949, 9.303], [5.594, 0.103, 7.422], [3.678, 1.628, 13.975], [8.887, 0.886, 10.716], [1.512, 9.627, 7.898], [6.91, 6.576, 11.899], [10.091, 1.973, 8.492], [8.194, 7.922, 9.31], [4.333, 4.038, 9.73], [7.318, 10.379, 5.436], [6.457, 0.792, 9.898], [3.069, 3.592, 10.656], [7.364, 2.413, 12.047], [7.854, 5.862, 6.151], [1.434, 7.113, 6.134], [0.49, 9.229, 11.541], [2.621, 8.527, 9.933], [1.994, 0.681, 5.868], [9.397, 4.352, 7.522], [10.051, 10.19, 10.56], [10.32, 9.517, 15.33], [2.788, 1.34, 12.617], [3.096, 5.249, 17.885], [7.643, 7.165, 13.194], [5.011, 2.874, 6.233], [5.503, 6.865, 5.933], [4.252, 7.87, 5.941], [5.249, 6.783, 11.971], [2.594, 7.75, 12.5], [0.846, 0.621, 10.159], [9.069, 6.907, 8.247], [4.816, 9.271, 5.225], [9.341, 9.001, 9.734], [7.677, 4.044, 14.059], [7.939, 3.899, 12.46], [2.5, 8.381, 8.289], [2.096, 2.129, 6.624], [8.59, 2.023, 6.426], [2.103, 8.946, 11.47], [5.71, 4.23, 5.652], [5.738, 3.947, 8.917], [8.852, 4.029, 15.194], [7.7, 7.056, 10.568], [7.518, 1.859, 10.541], [3.888, 6.57, 14.598], [1.685, 7.072, 7.753], [0.053, 6.23, 6.015], [9.991, 10.393, 6.142], [1.025, 9.971, 6.368], [1.522, 3.254, 10.134], [6.66, 10.376, 8.604], [6.28, 5.552, 6.439], [3.852, 8.416, 7.408], [5.303, 1.534, 5.351], [3.381, 3.003, 6.199], [5.571, 2.79, 7.778], [1.128, 8.597, 5.539], [1.794, 3.571, 16.264], [5.718, 0.02, 5.799], [2.946, 6.941, 5.448], [1.606, 4.993, 19.994], [2.63, 5.402, 15.842], [6.792, 8.96, 21.809], [0.356, 1.914, 17.597], [1.308, 7.4, 19.136], [6.79, 3.713, 21.81], [10.149, 3.229, 14.605], [8.543, 3.387, 23.621], [8.542, 8.638, 23.622], [5.04, 4.828, 22.104], [1.92, 7.283, 16.306], [5.843, 0.804, 17.567], [10.261, 0.859, 19.346], [10.291, 8.961, 21.806], [1.549, 0.945, 23.569], [8.541, 10.076, 22.096], [1.588, 3.52, 18.356], [3.206, 1.016, 19.522], [8.308, 3.771, 18.41], [10.294, 0.987, 21.615], [5.043, 0.945, 23.568], [3.288, 3.714, 21.811], [9.378, 8.45, 16.181], [10.425, 9.636, 18.172], [5.042, 10.075, 22.097], [6.982, 9.396, 16.369], [1.539, 3.385, 23.629], [8.818, 7.34, 18.956], [6.851, 5.282, 17.915], [6.791, 6.237, 21.619], [3.291, 7.491, 23.2], [6.476, 8.307, 18.633], [3.29, 2.238, 23.196], [6.902, 1.061, 19.4], [10.292, 2.241, 23.197], [6.446, 2.967, 18.95], [1.815, 8.967, 17.864], [1.537, 8.638, 23.623], [1.541, 4.826, 22.103], [10.309, 6.136, 19.529], [6.311, 1.919, 14.781], [3.294, 0.991, 21.609], [9.289, 5.55, 15.454], [3.144, 6.461, 19.49], [5.037, 3.385, 23.624], [6.9, 6.517, 19.445], [5.071, 9.432, 17.412], [10.294, 3.71, 21.81], [8.534, 0.948, 23.566], [10.255, 4.634, 18.205], [1.547, 6.198, 23.573], [1.54, 10.077, 22.096], [8.472, 10.134, 19.996], [3.296, 6.241, 21.616], [3.29, 8.966, 21.814], [10.291, 6.237, 21.619], [8.543, 6.197, 23.574], [8.782, 2.299, 19.656], [8.397, 9.058, 17.922], [6.789, 0.988, 21.61], [5.042, 8.635, 23.622], [6.792, 7.489, 23.201], [5.012, 5.483, 19.812], [1.646, 10.15, 19.918], [10.292, 7.493, 23.198], [8.449, 5.112, 20.024], [3.18, -0.027, 17.819], [6.789, 2.24, 23.194], [8.543, 4.827, 22.101], [5.041, 6.194, 23.578], [8.346, 0.633, 17.856], [5.063, 0.1, 19.952], [3.735, 8.056, 18.49], [4.112, 9.083, 15.724], [1.343, 9.915, 15.852], [0.728, 3.849, 12.943], [2.671, 4.857, 11.576], [2.608, 8.428, 14.772], [4.913, 2.986, 14.494], [5.013, 4.118, 18.123], [1.401, 2.153, 19.801], [4.502, 4.03, 15.988], [9.556, 0.445, 15.234], [2.824, 10.266, 12.18], [3.718, 6.019, 12.824], [0.673, 1.839, 15.688], [7.419, 0.829, 16.107], [3.567, 2.792, 18.626], [4.725, 4.348, 13.2], [1.912, 5.168, 13.95], [9.066, 7.232, 14.53], [8.297, 3.165, 16.455], [1.348, 1.929, 13.03], [10.616, 8.513, 14.086]]}, "run_times": ["melt and quench of 2 cells with the learned potential PET-MAD, 64 runs (166 atoms): 2,977 to 4,756 s each on 4 vCPUs (AMD EPYC, Intel Xeon).", "r²SCAN relaxation, 128 runs (166 atoms): 106 to 1,069 s each on 16 vCPUs (AMD EPYC, Intel Xeon).", "HSE06 single point, 4 runs (166 atoms): 467 to 502 s each on 16 vCPUs (AMD EPYC)."]}